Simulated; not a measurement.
{"formula": "LaOsSi3", "space_group": "I4mm", "property": "phonon-limited electrical resistivity", "method": {"name": "Harmonic phonons and their coupling to the electrons by linear response in PBEsol, with spin–orbit coupling, and then the Boltzmann equation, whose result our own script scales to the converged plasma energy", "program": "dft", "known_error": "In our tests on 16 heavy metals it gave 0.6 to 1.3 times the measured resistivities, and typically 0.85 times."}, "notes": ["The mesh of phonons stands for a supercell 12 Å wide. The electrons' smearing of 0.4 eV, with which the phonons were calculated, can hide a weak charge-density wave. For the sums over the Fermi surface, the phonons and their coupling were interpolated onto a much denser mesh.", "The resistivity that is given without an axis is the inverse of the conductivity's mean over directions, the mean free path is a mean too, and the plasma energy a root mean square.", "In our tests on 19 superconductors, which were without spin–orbit coupling, λ in PBEsol missed the value inferred from experiment by a factor of 1.4 on average.", "It's in PBEsol since we don't run r²SCAN's linear response with spin–orbit coupling."], "caution": "Some of these results are doubtful; see the notes after them.", "structure": {"cell": {"a": 4.284, "c": 9.995}, "sites": [["La", "2a", 0, 0, 0], ["Os", "2a", 0, 0, 0.3427], ["Si", "2a", 0, 0, 0.5785], ["Si", "4b", 0, 0.5, 0.2379]], "relaxed_in": "r²SCAN", "starting_structure": "a calculated one from the Materials Project"}, "values": {"resistivity_300K_microohm_cm": 31, "resistivity_by_axis_300K_microohm_cm": {"a": 37, "c": 23}, "resistivity_rise_300K_percent_per_K": 0.38, "resistivity_77K_microohm_cm": 3.9, "resistivity_of_8nm_wire_along_best_of_three_axes_300K_microohm_cm": 36, "current_weighted_mean_free_path_300K_nm": 6.4, "drude_lifetime_300K_fs": 10, "electronic_thermal_conductivity_by_wiedemann_franz_300K_W_per_m_K": 24, "plasma_energy_eV": 3.9, "plasma_energy_by_axis_eV": {"a": 3.5, "c": 4.6}, "root_mean_square_fermi_speed_1e6_m_per_s": 0.5, "states_of_both_spins_at_fermi_level_per_eV_per_atom": 0.42, "electron_phonon_coupling_lambda": 0.45, "transport_electron_phonon_coupling": 0.46, "phonon_energy_below_which_half_of_the_transport_coupling_lies_meV": 20, "phonon_energy_below_which_half_of_the_resistivity_at_77K_lies_meV": 15}, "ground_state": {"method": "r²SCAN", "program": "dft", "energy_above_hull_meV_per_atom": 3, "magnetic_order": "none"}, "notes_on_the_results": {"notes": ["The values aren't for the structure given, but for the one to which it relaxes again in PBEsol without spin–orbit coupling, where its volume is 2.2% smaller.", "The density of states is averaged over much less than 0.1 eV, and a mean over that range differs from it.", "In μΩ cm, the resistivity is 1207 times the transport coupling, λ_tr, over the square of the plasma energy in eV, times 0.92 for how fully 300 K excites the phonons, and times 0.92 for the rest: the current favours the states that scatter least, and the bands change within kT of the Fermi level. The rise with temperature and the value at 77 K are by Ziman's formula, which at 77 K lay 10 to 80% above the full Boltzmann equation in our tests.", "The wire is a square one along c, the best of three directions at right angles, whose walls scatter every electron diffusely. Wires in other directions may differ: in our two tests on cubic metals, they gave up to 7% more in NiAl, and about twice as much in ReO₃.", "The mean free path isn't scaled to the converged plasma energy, and its convergence with the mesh for the Fermi surface wasn't checked. With an eighth of the points on the mesh for the Fermi surface, the resistivity comes out within 1%, and the wire's differs by under 1%. The density of states on the mesh for the Fermi surface is 4% above the converged one, so λ is probably about as much too high. The figure that is given for the states at the Fermi level is the converged one, and not the mesh's. The phonons' own mesh wasn't refined. At q = (0.5, 0, 0.5) in the reciprocal axes of the cell that is given, where a distortion would double the primitive cell, the phonons are merely interpolated, so an instability there could be missed."]}, "run_times": {"this_property": ["PBEsol single point, 2 runs (5 atoms): 3 s (128 k-points) and 5 s (972 k-points) on 4 vCPUs.", "PBEsol relaxation (5 atoms, 400 k-points, 6 steps): 6 s on 4 vCPUs (AMD EPYC 9R45).", "PBEsol+SOC DFPT electron–phonon coupling with its ground state, Boltzmann resistivity and Eliashberg equations (5 atoms, 432 k-points, 16-point q-mesh, 8,192-point fine k- and q-mesh): 92 min on 60 vCPUs (Intel Xeon).", "Together these used 92 vCPU-hours."]}}